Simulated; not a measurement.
{"formula": "MgO", "space_group": "Fm-3m", "property": "point defect", "of": {"defect": "La on Mg's site"}, "method": {"name": "r²SCAN supercell at one k-point, searched from several starting structures in PBEsol, corrected for its size, and set against HSE06's band edges, with the energies of the states that are stable or nearly so from a larger supercell of 160 atoms", "program": "VASP 6.6.1, with our DFT code for the band edges and the permittivity, and pydefect 0.10.1 for the correction", "known_error": "Twenty donors' levels were 0.15 eV from measured ones on average, but the seven deeper than 0.1 eV were 0.4 off and the worst 1.4; formation energies were 0.5 eV off for Schottky and Frenkel pairs, nearly all in halides, and a like calculation of neutral oxygen vacancies was 0.8 eV off; those tests had no larger supercell."}, "notes": ["Charges from +1 to −1 were calculated, in a supercell of 78 atoms whose images lie 9.9 Å apart. There, at one mean-value k-point, away from Γ, VASP relaxed nine defect structures with PBEsol, and then, with r²SCAN, the best at each charge that the defect held. A relaxation stops, often at its first step in the second functional, once it is predicted to gain under 4 meV more in the first or 8 meV in the second, and that gain is counted. One that runs out of steps may have up to 50 meV left. The size correction (after Kumagai and Oba) uses a static permittivity of 9.8.", "The remaining notes are on the crystal's structure and ground state.", "The gap in r²SCAN is typically 20 to 30% too narrow, by our tests."], "caution": "Some of these results are doubtful; see the notes after them.", "values": {"host_band_gap_eV": 6.54, "stable_charges": [1, 0], "further_charges_may_be_stable": true, "transition_levels": [{"charges": "+1/0", "above_valence_band_eV": null, "below_conduction_band_eV": null}], "formation_energy_with_fermi_level_at_valence_band_top_eV": {"+1": -0.82, "0": null}, "formation_energy_with_fermi_level_in_mid_gap_eV": 2.45, "growth_for_these_energies": {"favours_the_defect": "most", "chemical_potentials_from_elements_at_0_K_eV": {"La": -0.4, "Mg": -0.07}, "in_equilibrium_with": ["solid LaMg₃ from the Materials Project", "solid La₂O₃ from the Materials Project"]}, "unpaired_electrons": {"+1": 0, "0": 1}}, "structure": {"cell": {"a": 4.204}, "sites": [["Mg", "4a", 0, 0, 0], ["O", "4b", 0.5, 0.5, 0.5]], "relaxed_in": "r²SCAN", "starting_structure": "a measured one from the Crystallography Open Database"}, "ground_state": {"method": "r²SCAN", "program": "our DFT code", "energy_above_hull_meV_per_atom": 0, "magnetic_order": "none"}, "notes_on_the_results": {"notes": ["Aligned by the mean electrostatic potential, HSE06's valence-band top lies 0.84 eV below r²SCAN's, and its conduction-band bottom 0.04 eV above r²SCAN's, whose gap is 5.66 eV with the supercell's settings. Unless it is said below, a deep level stays put while those edges move, so its depth changes by that edge's shift.", "With r²SCAN, VASP also relaxed the states that are stable or nearly so in a larger supercell, of 160 atoms whose images lie 12.6 Å apart, and corrected them likewise. That changed their energies by −0.09 eV at +1 and −0.08 eV at 0 with the electron trapped. The results include those changes, while the structures, the relaxation that follows a capture and any other state's energy are the first cell's. Counting from the valence-band top, the first cell alone gave (+1/0) at 6.01 eV. Not all of that is settled.", "It isn't known whether the defect can turn negative.", "At a charge of +1, it has 6 O at 2.29 Å, where Mg had 6 O at 2.10 Å. At a charge of 0 the defect has the localised electron. 62% of its orbital is on one La. The La's 6 bonds to O, of 2.29 Å, lengthen by between 0.02 and 0.06 Å.", "The following capture's numbers are only for information, and aren't settled, since the energy of one of its two charges isn't. At a charge of 0 the defect can capture a hole from the valence-band top, which frees 6.02 eV. The atoms then move, by 1.6 amu^½ Å in mass-weighted distance, and give 1.35 eV to phonons, so the emission peaks at 4.68 eV. Of that relaxation, 0.50 eV is the correction for the cell's size, mostly for the ions' polarisation beyond it. The motion and its forces are only those within the cell. By the forces that set off that motion, the phonons' mean energy is 71 meV, and so the Huang–Rhys factor is 19. That makes the band 0.73 eV wide at half its height in the cold, and 0.78 eV at 300 K. The two states' parabolas cross 4.1 eV up, which is the classical barrier to capture without light. Any error in HSE06's gap passes into these energies.", "Where La has a partly filled d or f shell, its levels are less sure, since r²SCAN misplaces such a shell. At a charge of −1 the extra electrons spread widely from each of the search's usual starting structures that settled in PBEsol, whose conduction band lies too low. So three distorted starting structures were relaxed again at a k-point where that band lies 1.20 eV higher. None gave a settled structure with those electrons localised in the gap. A DX centre isn't ruled out.", "At a charge of 0 the electron settles on La, whose empty 4f levels r²SCAN puts too low, so that charge's energy and levels aren't settled.", "These numbers aren't settled, and are only for information. With the Fermi level at the valence-band top, the formation energy came out at 5.20 eV at a charge of 0. A localised carrier's energy is from an orbital of the distorted cell without it, and moves with its band edge from r²SCAN to HSE06. Counted from the valence-band top, the runs put the level (+1/0) at 6.02 eV.", "O₂ is taken as no richer than at 1000 K and 1 bar, and all else is at 0 K. With the Fermi level less than 0.82 eV above the valence-band top its energy is below zero, so it would form until it had pushed the Fermi level back.", "Only the nearest neighbours are listed, so longer bonds may be left out. HSE06 often makes so wide a gap too narrow, by a few tenths of an eV or, in the widest, by over 2 eV, so levels may lie further from one edge or both than is given, and one just inside the true gap may be missed. The edges' error also passes into the formation energies of charged states, and of those with a shallow or localised carrier.", "This defect has settled charges or levels only in r²SCAN, so no other functional confirms them.", "Across a series of dopants on Mg's site in this crystal, r²SCAN and HSE06 mostly agree on the trend of the levels that both give as values. Among 6 dopants, 26 pairs of those levels have the same charges and lie at least 5% of the gap apart in some functional, and both put 25 of these pairs in the same order. That leaves out any level that one of them doesn't settle, on which they may agree less. On whether a dopant can turn positive, negative, both or neither anywhere in the gap, they agree for 7 of the 9 whose stable charges both give. DD-RSH-CAM has too few of those levels to be compared.", "The remaining notes are on the crystal's structure and ground state.", "Learned potentials relaxed some other structures of this formula and put them higher, and DFT didn't calculate them, so one may still be lower."]}, "run_times": {"this_property": ["Our DFT code, r²SCAN single point (2 atoms, 8×8×8 k-mesh): 4 s on 4 vCPUs (Intel Xeon).", "Our DFT code, HSE06 single point (2 atoms, 7×7×7 k-mesh): 2 s on 16 vCPUs (Intel Xeon).", "Our DFT code, r²SCAN single point with band energies (2 atoms, 10×10×10 k-mesh, bands at 4 k-points): 6 s on 4 vCPUs (Intel Xeon).", "Our DFT code, r²SCAN DFPT Γ-point phonons, permittivity and Born charges with their ground state (2 atoms, 8×8×8 k-mesh, further k-points of its own for the field's response): 7 s on 4 vCPUs (Intel Xeon).", "pydefect, finite-size charge corrections, 16 runs: 2 to 4 s each on 4 vCPUs (AMD EPYC), summing to 42 s.", "Its runs, timed or not, include those on the perfect crystal, and any on an element, but not those behind its hull of competing phases."]}}